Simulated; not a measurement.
{"formula": "CsNa2CrH6", "space_group": "Pnnm", "property": "magnetic ground state among collinear orders", "method": {"name": "r²SCAN", "program": "dft", "known_error": "On insulators without a U in our tests, it told rightly whether a magnet has a net moment or is an antiferromagnet in 124 of 135, missed measured ordered moments by 0.4 μB on average, and gave an order to 9 of 22 that really have none. Its competing phases and elements may have used any of our builds. Put on one zero, their energies agreed within 0.13 meV per atom in nine of ten, but about one magnetic run in fifty ended in another state."}, "notes": ["The moments are spins alone, and a site's is that within a sphere whose radius is about 0.4 of its atom's shortest bond."], "caution": "Some of these results are doubtful; see the notes after them.", "structure": {"cell": {"a": 5.773, "b": 8.35, "c": 5.886}, "sites": [["Cs", "2a", 0, 0, 0], ["Na", "4g", 0.4261, 0.2796, 0], ["Cr", "2c", 0, 0.5, 0], ["H", "4g", 0.287, 0.5535, 0], ["H", "8h", 0.0729, 0.357, 0.2044]], "relaxed_in": "r²SCAN", "starting_structure": "a calculated one from the Alexandria database"}, "values": {"magnetic_order": "antiferromagnetic", "kind_of_order_is_decided_in_this_method": true, "net_moment_μB_per_formula_unit": 0.0, "site_moments_μB": {"Cr": [2.11, -2.11]}, "list_of_orders": [{"order": "the ground state's order (spins opposed in all of the Cr–Cr pairs at 5.77 Å, half at 5.87 Å and all at 5.89 Å)", "energy_meV_per_magnetic_atom": -1.1}, {"order": "spins opposed in all of the Cr–Cr pairs at 5.77 Å, half at 5.87 Å and none at 5.89 Å", "energy_meV_per_magnetic_atom": -1.0}, {"order": "parallel spins", "energy_meV_per_magnetic_atom": 0}, {"order": "spins opposed in none of the Cr–Cr pairs at 5.77 Å, half at 5.87 Å and all at 5.89 Å", "energy_meV_per_magnetic_atom": 0.4}]}, "ground_state": {"method": "r²SCAN", "program": "dft", "energy_above_hull_meV_per_atom": 35}, "notes_on_the_results": {"notes": ["By their coarse meshes of k-points, the list's energies can be several meV off.", "Spins are opposed in all of the Cr–Cr pairs at 5.77 Å and in half at 5.87 Å. The spins form alternating (101) layers, 4.1 Å apart.", "This is the lowest state found from seven collinear starts. The list's distances and energies, per Cr, are from rougher runs with fewer k-points, on the structure relaxed from parallel spins. With the full k-points, and relaxed only where that promised a gain, this state lies 1.1 meV per Cr below parallel spins. Relaxing this order promised next to no gain, so its structure is the one to which the parallel start relaxed. The list leaves out further states, from +0.9 up.", "Without a U, the gap in r²SCAN of a compound with moments on an open d shell can be several times too narrow."]}}